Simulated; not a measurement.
{"formula": "NbS4I", "space_group": "C2/c", "property": "electric field gradients and quadrupole couplings", "method": {"name": "r²SCAN+rVV10", "program": "dft", "known_error": "These runs use's own PAW data, which differ from the ground state's."}, "notes": ["The gradients are for atoms at rest. Vzz is the tensor's principal value of largest size. A coupling is the size of eQVzz/h, for the isotope's tabulated quadrupole moment Q (Stone, IAEA, INDC(NDS)-0833, 2021). A site's number counts its element's sites in the structure's order.", "Spin–orbit coupling is left out, which can move the gradients at and beside I. In our tests it moved some heavy elements' by next to nothing, and Bi's in Bi₂Se₃ by over half."], "caution": "Some of these results are doubtful; see the notes after them.", "structure": {"cell": {"a": 9.622, "b": 10.948, "c": 6.24, "beta": 109.51}, "sites": [["Nb", "4e", 0, 0.0004, 0.25], ["S", "8f", 0.0412, 0.1753, 0.5221], ["S", "8f", 0.1753, 0.1118, 0.0904], ["I", "4e", 0, 0.4863, 0.25]], "relaxed_in": "r²SCAN+rVV10", "starting_structure": "a calculated one from the Open Quantum Materials Database"}, "values": {"sites": {"Nb": {"Vzz_1e21_V_per_m2": 3.21, "asymmetry": 0.64, "isotope": "93Nb", "quadrupole_coupling_size_MHz": 24.8, "highest_NQR_line_MHz": 4.0}, "S1": {"Vzz_1e21_V_per_m2": 18.9, "asymmetry": 0.09, "isotope": "33S", "quadrupole_coupling_size_MHz": 31.7, "highest_NQR_line_MHz": 15.9}, "S2": {"Vzz_1e21_V_per_m2": 21.4, "asymmetry": 0.1, "isotope": "33S", "quadrupole_coupling_size_MHz": 35.9, "highest_NQR_line_MHz": 18.0}, "I": {"Vzz_1e21_V_per_m2": 89.0, "asymmetry": 0.19, "Vzz_axis": "along c (towards a neighbouring I)", "isotope": "127I", "quadrupole_coupling_size_MHz": 1480, "highest_NQR_line_MHz": 441}}}, "ground_state": {"method": "r²SCAN+rVV10", "program": "dft", "energy_above_hull_meV_per_atom": 16, "magnetic_order": "none"}, "notes_on_the_results": {"notes": ["At I, a coarser mesh of k-points changes the gradient by 8%.", "By Löwdin's projections in the DFT code, I's p orbital along the axis of Vzz holds 1.38 electrons, and the two across it 1.88 each on average. These counts move charge from anions to cations, so they compare only between sites with like neighbours, and to about 0.03 electron. In our tests such counts followed large changes of a gradient, but not always those of about 10%.", "At Nb, S1 and S2, a coarser mesh of k-points may change the gradient by up to a quarter, or by 0.04 × 10²¹ V/m² where it is small.", "The remaining notes are on the crystal's structure and ground state.", "The ground state's bands, in r²SCAN+rVV10, touch or overlap only slightly, and that functional can close a real gap."]}, "run_times": {"this_property": ["r²SCAN+rVV10 single point with electric field gradients (12 atoms, 640 k-points): 1.9 min on 4 vCPUs (Intel Xeon).", "r²SCAN+rVV10 single point with electric field gradients on a coarser k-mesh as a check (12 atoms, 288 k-points): 80 s on 4 vCPUs (Intel Xeon).", "r²SCAN+rVV10 single point (12 atoms, 288 k-points): 27 s on 16 vCPUs (Intel Xeon).", "Together these used 20 vCPU-minutes."]}}